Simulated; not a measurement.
{"formula": "SrZnAl3", "space_group": "I-4m2", "property": "electric field gradients and quadrupole couplings", "method": {"name": "r²SCAN", "program": "dft", "known_error": "In our tests on 74 crystals, 83 quadrupole couplings of various elements lay typically 10% from the measured ones, and within 25% four times in five, though small ones can be far off."}, "notes": ["The gradients are for atoms at rest. Vzz is the tensor's principal value of largest size. A coupling is the size of eQVzz/h, for the isotope's tabulated quadrupole moment Q (Stone, IAEA, INDC(NDS)-0833, 2021). A site's number counts its element's sites in the structure's order."], "caution": "Some of these results are doubtful; see the notes after them.", "structure": {"cell": {"a": 4.353, "c": 11.336}, "sites": [["Sr", "2a", 0, 0, 0], ["Zn", "2c", 0, 0.5, 0.25], ["Al", "2d", 0, 0.5, 0.75], ["Al", "4e", 0, 0, 0.3836]], "relaxed_in": "r²SCAN", "starting_structure": "a calculated one from the Alexandria database"}, "values": {"sites": {"Sr": {"Vzz_1e21_V_per_m2": 1.88, "asymmetry": 0.0, "isotope": "87Sr", "quadrupole_coupling_size_MHz": 13.9, "highest_NQR_line_MHz": 2.31}, "Zn": {"Vzz_1e21_V_per_m2": -3.57, "asymmetry": 0.0, "isotope": "67Zn", "quadrupole_coupling_size_MHz": 10.5, "highest_NQR_line_MHz": 3.16}, "Al1": {"Vzz_1e21_V_per_m2": -2.02, "asymmetry": 0.0, "Vzz_axis": "along c", "isotope": "27Al", "quadrupole_coupling_size_MHz": 7.17, "highest_NQR_line_MHz": 2.15}, "Al2": {"Vzz_1e21_V_per_m2": -0.87, "asymmetry": 0.93, "Vzz_axis": "along c (towards a neighbouring Al)", "isotope": "27Al", "quadrupole_coupling_size_MHz": 3.08, "highest_NQR_line_MHz": 0.825}}}, "ground_state": {"method": "r²SCAN", "program": "dft", "energy_above_hull_meV_per_atom": 45, "magnetic_order": "none"}, "notes_on_the_results": {"notes": ["By Löwdin's projections, Al1's p orbital along the axis of Vzz holds 0.83 electrons, and the two across it 0.77 each on average; Al2's p orbital along the axis of Vzz holds 0.82 electrons, and the two across it 0.84 each on average. These counts move charge from anions to cations, so they compare only between sites with like neighbours, and to about 0.03 electron. In our tests an imbalance of under 0.2 electron followed the gradient poorly.", "At Sr and Zn, a coarser mesh of k-points may change the gradient by up to a quarter, or by 0.04 × 10²¹ V/m² where it is small.", "Where the asymmetry is near 1, Vzz's sign and axis say little.", "The remaining notes are on the crystal's structure and ground state.", "The crystal lies 45 meV per atom above another structure of this formula, one built by analogy with a form of SrZnIn₃, in space group I4mm."]}, "run_times": {"this_property": ["r²SCAN single point with electric field gradients, 2 runs (5 atoms): 19 s (1,728 k-points) and 32 s (4,000 k-points) on 4 vCPUs (Intel Xeon).", "r²SCAN single point (5 atoms, 864 k-points): 31 s on 4 vCPUs (Intel Xeon).", "Together these used 5.5 vCPU-minutes."]}}